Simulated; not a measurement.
{"formula": "La2MnIr3Sb4", "space_group": "P-4m2", "property": "Mössbauer parameters", "of": {"nucleus": "193Ir"}, "method": {"name": "r²SCAN", "program": "dft", "known_error": "These runs use the DFT code's usual PAW data, as the ground state did."}, "notes": ["The hyperfine field rests on the calculated magnetic order, leaves out its orbital and dipolar parts, which can be as large, and isn't given as a value. It has hardly been tested at this nucleus, and may be several times off.", "Spin–orbit coupling is left out, which can move the gradients at and beside Ir and Sb. In our tests it moved some heavy elements' by next to nothing, and Bi's in Bi₂Se₃ by over half.", "The gradients are those of the magnetic state, whose order, uneven filling of the orbitals or slight distortion can give a site a gradient or an asymmetry that the structure's symmetry forbids.", "The remaining notes are on the crystal's structure and ground state.", "r²SCAN can give a metal moments that are too large, or that the real one lacks, and can choose the wrong order."], "caution": "The crystal's structure or ground state is in some doubt; see the notes after the results.", "structure": {"cell": {"a": 4.569, "c": 10.684}, "sites": [["La", "2g", 0, 0.5, 0.252], ["Mn", "1a", 0, 0, 0], ["Ir", "1b", 0.5, 0.5, 0], ["Ir", "2g", 0, 0.5, 0.6189], ["Sb", "1c", 0.5, 0.5, 0.5], ["Sb", "1d", 0, 0, 0.5], ["Sb", "2g", 0, 0.5, 0.8644]], "relaxed_in": "r²SCAN", "starting_structure": "a calculated one from the Alexandria database"}, "values": {"sites": {"Ir1": {"isomer_shift_mm_per_s": -1.16, "quadrupole_splitting_mm_per_s": -0.75, "Vzz_1e21_V_per_m2": -4.85, "asymmetry": 0, "Vzz_axis": "along c", "contact_hyperfine_field_T": null}, "Ir2": {"isomer_shift_mm_per_s": -0.04, "quadrupole_splitting_mm_per_s": -1.29, "Vzz_1e21_V_per_m2": -8.11, "asymmetry": 0.44, "Vzz_axis": "along c (towards a neighbouring Sb)", "contact_hyperfine_field_T": null}}, "mean_isomer_shift_mm_per_s": -0.42}, "ground_state": {"method": "r²SCAN", "program": "dft", "energy_above_hull_meV_per_atom": 97, "magnetic_order": "ferromagnetic", "kind_of_order_is_decided_in_this_method": false}, "notes_on_the_results": {"notes": ["The parameters are for atoms at rest. Velocities are for the γ ray of 73 keV. The splitting has the sign of eQVzz, for the ground level's tabulated quadrupole moment Q of +751 mb (Stone, IAEA, INDC(NDS)-0833, 2021). A site's number counts its element's sites in the structure's order.", "At Ir1 the calculation gives a contact hyperfine field of −7.5 T, counted as positive along the crystal's net spin moment.", "At Ir2 the calculation gives a contact hyperfine field of −9.7 T, counted as positive along the crystal's net spin moment.", "By Löwdin's projections in the DFT code, Ir1's d orbitals hold 8.30 electrons, and dxy + dx²−y² − (dxz + dyz)/2 − dz² is +0.01, with z along the axis of Vzz; Ir2's d orbitals hold 8.25 electrons, and dxy + dx²−y² − (dxz + dyz)/2 − dz² is −0.13, with z along the axis of Vzz. These counts move charge from anions to cations, so they compare only between sites with like neighbours, and to about 0.03 electron. A positive imbalance makes Vzz more positive, but uneven p orbitals, which aren't counted, often outweigh it.", "The isomer shift is against Ir metal, from the density at the nucleus by a straight line that is fitted to the measured shifts of 7 sites. So few sites make the known error itself unsure, and five of them are complex ions, which we calculated in salts of our own choice.", "The remaining notes are on the crystal's structure and ground state.", "The magnetic order is undecided, since the lowest states are too close to rank with confidence."]}, "run_times": {"this_property": ["r²SCAN single point with electric field gradients (10 atoms, 1,800 k-points, spin-polarised): 1.7 min on 16 vCPUs (Intel Xeon).", "r²SCAN single point with electric field gradients on a coarser k-mesh as a check (10 atoms, 784 k-points, spin-polarised): 3.7 min on 4 vCPUs (Intel Xeon).", "r²SCAN single point (10 atoms, 512 k-points, spin-polarised): 68 s on 16 vCPUs (Intel Xeon).", "Together these used 61 vCPU-minutes."]}}